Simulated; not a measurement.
{"formula": "CuSO4·5H2O", "space_group": "P-1", "property": "the gap and the moments in a hybrid functional", "method": {"name": "a hybrid functional, starting from the crystal as relaxed in r²SCAN+rVV10", "program": "dft", "settings": {"hybrid": "B3LYP"}, "run_in": "B3LYP", "as_run": ["The DFT code calculated the crystal as relaxed in r²SCAN+rVV10, with no atom moved and in its magnetic order, in B3LYP, which has 20% exact exchange at every range, with parameters fitted to molecules."], "in_general": "Bands and any moments are made self-consistent in the hybrid from the ground state's magnetic order, with atoms held and without spin–orbit coupling. The less a crystal screens, the more exact exchange it needs. In our tests against 125 nonmagnetic solids' measured gaps, HSE06 was mostly nearer where PBE0 gave under 5 eV, which averaged 0.5 too wide. PBE0 was nearer above. Beyond 6.5 eV both fell short. The DFT code gives the levels and the moments, and our own scripts find the band edges among them."}, "notes": ["The DFT code calculated the crystal as relaxed in r²SCAN+rVV10, with no atom moved and in its magnetic order, in B3LYP, which has 20% exact exchange at every range, with parameters fitted to molecules."], "structure": {"cell": {"a": 5.948, "b": 6.005, "c": 10.464, "alpha": 77.26, "beta": 82.44, "gamma": 72.66}, "sites": [["Cu", "1a", 0, 0, 0], ["Cu", "1g", 0, 0.5, 0.5], ["H", "2i", 0.0792, 0.1904, 0.7054], ["H", "2i", 0.1222, 0.3093, 0.0946], ["H", "2i", 0.16, 0.6358, 0.8835], ["H", "2i", 0.2237, 0.788, 0.5136], ["H", "2i", 0.24, 0.6039, 0.6489], ["H", "2i", 0.2988, 0.9026, 0.3063], ["H", "2i", 0.3293, 0.1703, 0.6247], ["H", "2i", 0.333, 0.0974, 0.3737], ["H", "2i", 0.3391, 0.1824, 0.8735], ["H", "2i", 0.4267, 0.8942, 0.8896], ["S", "2i", 0.3813, 0.5109, 0.216], ["O", "2i", 0.0165, 0.7329, 0.9242], ["O", "2i", 0.1356, 0.6929, 0.5789], ["O", "2i", 0.1572, 0.2052, 0.6173], ["O", "2i", 0.2106, 0.7491, 0.1874], ["O", "2i", 0.2909, 0.0345, 0.8967], ["O", "2i", 0.3388, 0.3949, 0.3531], ["O", "2i", 0.3662, 0.3617, 0.1237], ["O", "2i", 0.3699, 0.9248, 0.3797], ["O", "2i", 0.3747, 0.4585, 0.8008]], "relaxed_in": "r²SCAN+rVV10", "starting_structure": "a calculated one from the Materials Project"}, "values": {"band_gap_by_B3LYP_in_eV": 4.41}, "notes_on_the_results": {"notes": ["Band gap (B3LYP): 4.41 eV, indirect, from the zone-boundary point k = (0, 0.5, 0.5) to the zone-boundary point k = (0.5, 0, 0). Both edges belong to the minority spin. The least direct gap within one spin is 4.43 eV, at the zone-boundary point k = (0, 0.5, 0.5). r²SCAN+rVV10's own gap is 1.59 eV, and its least direct gap within one spin is 1.61 eV. Here k is in the reciprocal axes of the conventional cell.", "Moments in B3LYP: Cu1 0.79 (0.77 before), Cu2 0.78 (0.74 before) μB, with a net moment of 1.00 μB per formula unit."]}, "run_times": {"this_calculation": ["B3LYP single point with band energies (42 atoms, 24 k-points, bands at 5 k-points, spin-polarised): 53 s on 16 vCPUs (AMD EPYC)."]}}